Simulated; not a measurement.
{"material": "Au(111) on CeO₂(110) (fluorite structure)", "family": "metal films on oxides and halides", "design": {"metal": "Au(111)", "substrate": "CeO2(110)"}, "interface": "Au(111) on CeO₂(110) (fluorite structure)", "metal_structure": "fcc", "model": "A clean film on a clean face, at 0 K. It is strained to a common cell with at least six of its atoms to a layer, and never to a smaller one or a multiple of that, even where the two lattices match, so it usually meets the face at many different sites. The work of adhesion is the work to part them, or twice the metal's surface energy if that is less. The contact angle follows from it by the Young–Dupré equation.", "method": "r²SCAN+rVV10 with PAW at 450 eV, in the DFT code. The learned potential PET-MAD searched for the face's reconstruction and the film's placing, and DFT relaxed the lowest that it found, with the ceramic's lower half held and the film's outer layers rigid. There is no dipole correction. Each material's crystal and surface energy, and an insulator's band edges, were calculated once beforehand, and aren't among this design's timed runs.", "check_against_measurements": {"summary": "The work of adhesion was compared with published wetting, mostly read at second hand (Harding 1970, Ogino 1973, Li 1992, Gladkikh 2015, and others). Nearly all is of liquid drops, whose works were divided by 0.78, the median ratio of the liquids' measured tensions to the calculated surface energies. On 46 pairs, changes were 0.73 J/m² off, against 0.84 for predicting none, but changes of substrate alone were no better than predicting none, and Fe, Co and Ni on silica came out about 1 J/m² too low. So the least change is supported only for a change of metal. A single contact angle, fitted to all pairs, does better, at 0.60. Pairs that reacted in the laboratory were left out, though some are allowed here, such as Ti on MgO. The angle was not scored, and the height and the barrier are unchecked. Three pairs that were found later, on Y₂O₃ and BaTiO₃, were missed by 0.4 to 0.6 J/m², and leave those figures nearly as they are. Only 16 of the listed crystals were compared, so the rest are unchecked, as are films of Sb, Bi and compounds.", "properties": {"work of adhesion": {"bar": "missed, with an error in a change of 0.73 J/m² where at most 0.45 was allowed, and 73% of signs right where 80% were needed", "least_change_taken_as_resolved": "0.8 J/m²"}}, "failed": {"a work of adhesion's change between two substrates": "an error in a change of 0.68 J/m², against a bar of 0.45 and 0.60 for predicting no change"}}, "warnings": ["There is no Hubbard U, and no spin unless the metal is a magnet, so electrons that pass to the oxide's cations are poorly described."], "work_of_adhesion_J_per_m2": 0.82, "work_to_part_J_per_m2": 0.82, "work_to_part_before_sides_relax_J_per_m2": 0.91, "work_to_part_by_PET_MAD_J_per_m2": 0.46, "given_back_as_sides_relax_J_per_m2": {"film": 0.05, "ceramic": 0.04}, "contact_angle_degrees": 109, "metal_surface_energy_J_per_m2": 1.22, "ceramic_surface_energy_mean_of_both_faces_J_per_m2": 1.46, "first_layer_above_highest_ceramic_atom_angstrom": 2.55, "first_layer_to_nearest_ceramic_atom": {"Au–Ce": {"least_angstrom": 3.04, "mean_angstrom": 3.39, "film_atoms": 11, "film_atoms_near_the_least": 4, "near_means_within_angstrom": 0.35}, "Au–O": {"least_angstrom": 2.39, "mean_angstrom": 2.99, "film_atoms": 11, "film_atoms_near_the_least": 2, "near_means_within_angstrom": 0.35}}, "in_the_top_angstrom_of_a_cell_of_the_bare_face": "2 O and 1 Ce", "area_angstrom2": 83.1, "film_principal_strains": [0.0521, -0.0134], "angle_as_laid_between_film_shortest_in_plane_bond_and_face_shortest_repeat_degrees": 19.5, "k_mesh": [3, 3, 1], "electron_barrier_with_HSE06_edges_eV": 1.5, "ceramic_HSE06_gap_on_its_mesh_eV": 3.7, "barrier_range_over_the_middle_atoms_eV": 0.2, "barrier_definition": "The bulk's HSE06 conduction edge, lined up on the electrostatic potential at the slab's middle atoms, less the slab's r²SCAN+rVV10 Fermi level. The range is the span of those atoms' line-ups. That span is between single sites of a thin, relaxed slab, and isn't the mean's error. In 173 test designs the innermost atoms alone moved the mean by at most about 0.25 eV.", "bulk_HSE06_and_r2SCAN_edges_seconds_on_16_CPUs": 5, "structure_relaxed_by_PET_MAD": {"cell_angstrom": [[7.666, 0.0, 0.0], [0.0, 10.842, 0.0], [0.0, 0.0, 28.517]], "elements": ["Ce", "Ce", "Ce", "Ce", "O", "O", "O", "O", "O", "O", "O", "O", "Ce", "Ce", "Ce", "Ce", "O", "O", "O", "O", "O", "O", "O", "O", "Ce", "Ce", "Ce", "Ce", "O", "O", "O", "O", "O", "O", "O", "O", "Ce", "Ce", "Ce", "Ce", "O", "O", "O", "O", "O", "O", "O", "O", "Ce", "Ce", "Ce", "Ce", "O", "O", "O", "O", "O", "O", "O", "O", "Au", "Au", "Au", "Au", "Au", "Au", "Au", "Au", "Au", "Au", "Au", "Au", "Au", "Au", "Au", "Au", "Au", "Au", "Au", "Au", "Au", "Au", "Au", "Au", "Au", "Au", "Au", "Au", "Au", "Au", "Au", "Au", "Au", "Au", "Au", "Au", "Au", "Au", "Au", "Au", "Au", "Au", "Au", "Au"], "positions_angstrom": [[1.916, 2.711, 5.626], [1.916, 8.132, 5.626], [5.749, 2.711, 5.626], [5.749, 8.132, 5.626], [0.002, 1.43, 5.5], [0.002, 6.851, 5.5], [3.835, 1.43, 5.5], [3.835, 6.851, 5.5], [0.0, 3.998, 5.504], [0.0, 9.419, 5.504], [3.834, 3.998, 5.504], [3.834, 9.419, 5.504], [0.001, -0.0, 7.311], [0.001, 5.421, 7.311], [3.834, -0.0, 7.311], [3.834, 5.421, 7.311], [1.917, 4.057, 7.382], [1.917, 9.478, 7.382], [5.75, 4.057, 7.382], [5.75, 9.478, 7.382], [1.917, 1.362, 7.381], [1.917, 6.783, 7.381], [5.75, 1.362, 7.381], [5.75, 6.783, 7.381], [1.917, 2.71, 9.304], [1.917, 8.132, 9.304], [5.75, 2.71, 9.304], [5.75, 8.132, 9.304], [0.0, 1.355, 9.305], [0.0, 6.776, 9.305], [3.833, 1.355, 9.305], [3.833, 6.776, 9.305], [0.0, 4.066, 9.305], [0.0, 9.487, 9.305], [3.833, 4.066, 9.305], [3.833, 9.487, 9.305], [7.665, 10.841, 11.32], [7.671, 5.423, 11.319], [3.836, 10.844, 11.328], [3.833, 5.419, 11.325], [1.918, 4.053, 11.228], [1.927, 9.473, 11.249], [5.753, 4.062, 11.215], [5.739, 9.481, 11.22], [1.915, 1.356, 11.216], [1.924, 6.778, 11.216], [5.75, 1.364, 11.227], [5.742, 6.787, 11.245], [1.912, 2.694, 13.002], [1.91, 8.108, 13.019], [5.751, 2.729, 13.003], [5.758, 8.15, 13.021], [7.658, 4.002, 13.069], [7.631, 9.429, 13.088], [3.852, 3.996, 13.065], [3.868, 9.427, 13.142], [7.676, 1.42, 13.07], [7.699, 6.833, 13.087], [3.82, 1.418, 13.072], [3.794, 6.824, 13.133], [6.968, 10.532, 15.907], [11.842, 9.611, 15.857], [9.051, 8.594, 16.031], [7.633, 13.498, 15.956], [4.85, 12.494, 15.957], [9.72, 11.541, 15.942], [8.321, 16.473, 15.91], [5.549, 15.466, 15.936], [10.416, 14.51, 15.969], [6.228, 18.397, 16.02], [11.115, 17.415, 15.859], [8.623, 10.23, 18.325], [5.833, 9.26, 18.283], [10.755, 8.252, 18.281], [9.325, 13.187, 18.314], [6.53, 12.192, 18.298], [11.402, 11.192, 18.294], [10.019, 16.167, 18.28], [7.236, 15.155, 18.3], [12.105, 14.159, 18.31], [7.921, 18.104, 18.332], [5.118, 17.096, 18.308], [10.298, 9.897, 20.649], [7.51, 8.911, 20.649], [4.722, 7.926, 20.649], [10.995, 12.854, 20.649], [8.207, 11.868, 20.649], [5.419, 10.883, 20.649], [11.692, 15.811, 20.649], [8.904, 14.825, 20.649], [6.116, 13.84, 20.649], [9.601, 17.782, 20.649], [6.813, 16.796, 20.649], [7.046, 10.554, 23.017], [11.924, 9.568, 23.017], [9.136, 8.583, 23.017], [7.742, 13.511, 23.017], [4.955, 12.525, 23.017], [9.833, 11.54, 23.017], [8.44, 16.468, 23.017], [5.652, 15.482, 23.017], [10.53, 14.497, 23.017], [6.349, 18.439, 23.017], [11.227, 17.454, 23.017]]}, "structure_relaxed_by_DFT": {"cell_angstrom": [[7.666, 0.0, 0.0], [0.0, 10.842, 0.0], [0.0, 0.0, 28.517]], "elements": ["Ce", "Ce", "Ce", "Ce", "O", "O", "O", "O", "O", "O", "O", "O", "Ce", "Ce", "Ce", "Ce", "O", "O", "O", "O", "O", "O", "O", "O", "Ce", "Ce", "Ce", "Ce", "O", "O", "O", "O", "O", "O", "O", "O", "Ce", "Ce", "Ce", "Ce", "O", "O", "O", "O", "O", "O", "O", "O", "Ce", "Ce", "Ce", "Ce", "O", "O", "O", "O", "O", "O", "O", "O", "Au", "Au", "Au", "Au", "Au", "Au", "Au", "Au", "Au", "Au", "Au", "Au", "Au", "Au", "Au", "Au", "Au", "Au", "Au", "Au", "Au", "Au", "Au", "Au", "Au", "Au", "Au", "Au", "Au", "Au", "Au", "Au", "Au", "Au", "Au", "Au", "Au", "Au", "Au", "Au", "Au", "Au", "Au", "Au"], "positions_angstrom": [[1.916, 2.711, 5.626], [1.916, 8.132, 5.626], [5.749, 2.711, 5.626], [5.749, 8.132, 5.626], [0.002, 1.43, 5.5], [0.002, 6.851, 5.5], [3.835, 1.43, 5.5], [3.835, 6.851, 5.5], [0.0, 3.998, 5.504], [0.0, 9.419, 5.504], [3.834, 3.998, 5.504], [3.834, 9.419, 5.504], [0.001, -0.0, 7.311], [0.001, 5.421, 7.311], [3.834, -0.0, 7.311], [3.834, 5.421, 7.311], [1.917, 4.057, 7.382], [1.917, 9.478, 7.382], [5.75, 4.057, 7.382], [5.75, 9.478, 7.382], [1.917, 1.362, 7.381], [1.917, 6.783, 7.381], [5.75, 1.362, 7.381], [5.75, 6.783, 7.381], [1.917, 2.71, 9.304], [1.917, 8.132, 9.304], [5.75, 2.71, 9.304], [5.75, 8.132, 9.304], [0.0, 1.355, 9.305], [0.0, 6.776, 9.305], [3.833, 1.355, 9.305], [3.833, 6.776, 9.305], [0.0, 4.066, 9.305], [0.0, 9.487, 9.305], [3.833, 4.066, 9.305], [3.833, 9.487, 9.305], [7.666, 10.846, 11.275], [7.666, 5.416, 11.271], [3.84, 10.856, 11.278], [3.825, 5.405, 11.279], [1.912, 4.063, 11.205], [1.94, 9.483, 11.25], [5.75, 4.066, 11.206], [5.729, 9.478, 11.229], [1.923, 1.355, 11.211], [1.937, 6.786, 11.225], [5.752, 1.356, 11.207], [5.718, 6.782, 11.249], [1.914, 2.706, 12.988], [1.892, 8.122, 13.016], [5.754, 2.718, 12.986], [5.775, 8.134, 13.017], [7.668, 4.011, 13.081], [7.636, 9.44, 13.113], [3.827, 4.003, 13.068], [3.877, 9.44, 13.245], [7.67, 1.418, 13.08], [7.685, 6.828, 13.098], [3.849, 1.406, 13.09], [3.774, 6.804, 13.251], [6.924, 10.529, 15.714], [11.776, 9.614, 15.64], [8.987, 8.558, 15.971], [7.626, 13.488, 15.844], [4.809, 12.481, 15.848], [9.66, 11.528, 15.836], [8.331, 16.462, 15.703], [5.57, 15.437, 15.842], [10.426, 14.493, 15.88], [6.226, 18.38, 15.969], [11.143, 17.37, 15.604], [8.594, 10.23, 18.17], [5.826, 9.29, 18.106], [10.789, 8.254, 18.075], [9.328, 13.184, 18.16], [6.514, 12.177, 18.126], [11.37, 11.153, 18.121], [10.032, 16.221, 18.075], [7.269, 15.174, 18.134], [12.111, 14.155, 18.164], [7.912, 18.078, 18.195], [5.096, 17.075, 18.15], [10.307, 9.904, 20.428], [7.519, 8.918, 20.428], [4.732, 7.933, 20.428], [11.004, 12.861, 20.428], [8.216, 11.875, 20.428], [5.428, 10.89, 20.428], [11.701, 15.818, 20.428], [8.913, 14.832, 20.428], [6.125, 13.846, 20.428], [9.61, 17.789, 20.428], [6.822, 16.803, 20.428], [7.055, 10.561, 22.796], [11.933, 9.575, 22.796], [9.146, 8.59, 22.796], [7.752, 13.518, 22.796], [4.964, 12.532, 22.796], [9.842, 11.547, 22.796], [8.449, 16.475, 22.796], [5.661, 15.489, 22.796], [10.539, 14.504, 22.796], [6.358, 18.446, 22.796], [11.236, 17.46, 22.796]]}, "run_times": ["search of a film's placings with PET-MAD (104 atoms): 59 s on 16 vCPUs (AMD EPYC).", "r²SCAN+rVV10 relaxation of a slab, 3 runs (60 to 104 atoms): 290 to 2,003 s each on 16 vCPUs (AMD EPYC, Intel Xeon).", "r²SCAN+rVV10 relaxation of a slab, 2 runs (44 atoms): 101 to 136 s each on 16 vCPUs (AMD EPYC, Intel Xeon).", "r²SCAN+rVV10 levels of a slab (104 atoms): 568 s on 16 vCPUs (AMD EPYC)."]}